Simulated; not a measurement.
{"formula": "BN", "space_group": "F-43m", "property": "point defect", "of": {"defect": "N on B's site"}, "method": {"name": "r²SCAN supercell at one k-point, searched from several starting structures in PBEsol, corrected for its size, and set against HSE06's band edges, with the energies of the states that are stable or nearly so from a larger supercell of 280 atoms", "program": "VASP 6.6.1, with our DFT code for the band edges and the permittivity, and pydefect 0.10.1 for the correction", "known_error": "This sort of defect wasn't checked systematically, but donors' levels deeper than 0.1 eV were 0.4 eV from measured ones on average, and anion vacancies' 0.6 eV; formation energies were 0.5 eV off for Schottky and Frenkel pairs, nearly all in halides, and a like calculation of neutral oxygen vacancies was 0.8 eV off; those tests had no larger supercell."}, "notes": ["N₂ is taken as no richer than at 1000 K and 1 bar, and all else is at 0 K.", "The remaining notes are on the crystal's structure and ground state.", "The measured crystal that matches it was made under high pressure, and may be only metastable at normal pressure.", "A real form can lie above another if it is made at high pressure or temperature. DFT can also misrank two forms, as r²SCAN puts rutile above anatase, and hcp Co above bcc.", "The gap in r²SCAN is typically 20 to 30% too narrow, by our tests."], "caution": "Some of these results are doubtful; see the notes after them.", "values": {"host_band_gap_eV": 5.8, "stable_charges": [2, 1, 0, -1, -2], "transition_levels": [{"charges": "+2/+1", "above_valence_band_eV": 1.53, "below_conduction_band_eV": 4.26}, {"charges": "+1/0", "above_valence_band_eV": 3.05, "below_conduction_band_eV": 2.75}, {"charges": "0/-1", "above_valence_band_eV": 4.69, "below_conduction_band_eV": 1.11}, {"charges": "-1/-2", "above_valence_band_eV": 5.53, "below_conduction_band_eV": 0.27}], "formation_energy_with_fermi_level_at_valence_band_top_eV": {"+2": 4.62, "+1": 6.15, "0": 9.21, "-1": 13.89, "-2": 19.42}, "formation_energy_with_fermi_level_in_mid_gap_eV": 9.05, "growth_for_these_energies": {"favours_the_defect": "most", "chemical_potentials_from_elements_at_0_K_eV": {"N": -1.03, "B": -1.61}, "in_equilibrium_with": ["N₂ gas at 1000 K and 1 bar"]}, "opposite_growth": {"chemical_potentials_from_elements_at_0_K_eV": {"N": -2.64, "B": 0.0}, "in_equilibrium_with": ["elemental B"], "adds_to_formation_energy_eV": 3.22}, "unpaired_electrons": {"+2": 0, "+1": 1, "0": 0, "-1": 1, "-2": 0}, "capture_of_a_carrier": {"charge_before": 0, "captures": "hole", "zero_phonon_line_eV": 3.05, "relaxation_energy_eV": 0.99, "mean_phonon_energy_meV": 96, "huang_rhys_factor": 10.2, "classical_barrier_to_nonradiative_capture_eV": 1.08, "emission_peak_if_radiative_eV": 2.07, "emission_width_at_300_K_eV": 0.74}}, "structure": {"cell": {"a": 3.61}, "sites": [["B", "4a", 0, 0, 0], ["N", "4c", 0.25, 0.25, 0.25]], "relaxed_in": "r²SCAN", "starting_structure": "a measured one from the Crystallography Open Database"}, "ground_state": {"method": "r²SCAN", "program": "our DFT code", "energy_above_hull_meV_per_atom": 59, "magnetic_order": "none"}, "notes_on_the_results": {"notes": ["Charges from +2 to −2 were calculated, in a supercell of 128 atoms whose images lie 10.2 Å apart. There, at one mean-value k-point, away from Γ, VASP relaxed 15 defect structures with PBEsol, and then, with r²SCAN, the best at each charge that the defect held. A relaxation stops, often at its first step in the second functional, once it is predicted to gain under 4 meV more in the first or 8 meV in the second, and that gain is counted. One that runs out of steps may have up to 50 meV left. The size correction (after Kumagai and Oba) uses a static permittivity of 6.9.", "Aligned by the mean electrostatic potential, HSE06's valence-band top lies 0.70 eV below r²SCAN's, and its conduction-band bottom 0.12 eV above r²SCAN's, whose gap is 4.98 eV with the supercell's settings. Unless it is said below, a deep level stays put while those edges move, so its depth changes by that edge's shift.", "With r²SCAN, VASP also relaxed the states that are stable or nearly so in a larger supercell, of 280 atoms whose images lie 13.0 Å apart, and corrected them likewise. That changed their energies by −0.11 eV at +2, −0.01 eV at +1, −0.01 eV at 0, −0.09 eV at −1 and −0.27 eV at −2. The results include those changes, while the structures, the relaxation that follows a capture and any other state's energy are the first cell's. Counting from the valence-band top, the first cell alone gave (+2/+1) at 1.44 eV; (+1/0) at 3.05 eV; (0/−1) at 4.77 eV; (−1/−2) at 5.72 eV. A still larger cell might move (−1/−2) by up to as much again, either way.", "At a charge of +2, it has 4 N at 1.51 Å, where B had 4 N at 1.56 Å. At a charge of +1, with one unpaired electron and 81% of the atoms' spin on two N, it has 3 N at 1.46 Å, where B had 4 N at 1.56 Å. At a charge of 0, it has 3 N at 1.43 Å, where B had 4 N at 1.56 Å, and lies 0.5 Å off the site. At a charge of −1, with one unpaired electron and 78% of the atoms' spin on two N, it has 2 N at 1.45 Å, where B had 4 N at 1.56 Å, and lies 0.6 Å off the site. At a charge of −2, it has 3 N at 1.60 to 1.87 Å, where B had 4 N at 1.56 Å, and lies 0.5 Å off the site.", "At a charge of 0 the defect can capture a hole from the valence-band top, which frees 3.05 eV. The atoms then move, by 1.0 amu^½ Å in mass-weighted distance, and give 0.99 eV to phonons, so the emission peaks at 2.07 eV. Of that relaxation, 0.17 eV is the correction for the cell's size, mostly for the ions' polarisation beyond it. The motion and its forces are only those within the cell. By the forces that set off that motion, the phonons' mean energy is 96 meV, and so the Huang–Rhys factor is 10. That makes the band 0.72 eV wide at half its height in the cold, and 0.74 eV at 300 K. The two states' parabolas cross 1.1 eV up, which is the classical barrier to capture without light. Any error in HSE06's gap passes into these energies. Stiff modes rule the phonons' mean energy, so the Huang–Rhys factor is a lower bound. In our tests in GaN, this method's emission peaks were 0.15 to 0.9 eV too low.", "That near the conduction-band bottom, and at so high a charge, (−1/−2) may not lie in the gap at all, given the error of the correction for the cell's size.", "Only the nearest neighbours are listed, so longer bonds may be left out. HSE06 often makes so wide a gap too narrow, by a few tenths of an eV or, in the widest, by over 2 eV, so levels may lie further from one edge or both than is given, and one just inside the true gap may be missed. The edges' error also passes into the formation energies of charged states, and of those with a shallow or localised carrier.", "The remaining notes are on the crystal's structure and ground state.", "The crystal lies 59 meV per atom above another structure of this formula, a measured one (COD 9008997) in space group P6_3/mmc, whose strongest bonds, judged by their lengths, form layers."]}, "run_times": {"this_property": ["Our DFT code, r²SCAN single point (2 atoms, 9×9×9 k-mesh): 5 s on 4 vCPUs (AMD EPYC).", "Our DFT code, HSE06 single point with band energies (2 atoms, 432 k-points, bands at 1 k-point): 8 s on 16 vCPUs (AMD EPYC).", "Our DFT code, r²SCAN single point with band energies (2 atoms, 11×11×11 k-mesh, bands at 4 k-points): 2 s on 4 vCPUs (Intel Xeon 6975P-C).", "Our DFT code, r²SCAN DFPT Γ-point phonons, permittivity and Born charges with their ground state (2 atoms, 9×9×9 k-mesh, 9×9×9 k-mesh for the density and further k-points of its own for the field's response): 5 s on 4 vCPUs (Intel Xeon 6975P-C).", "pydefect, finite-size charge corrections, 21 runs: 2 to 4 s each on 4 vCPUs, summing to 48 s.", "Its runs, timed or not, include those on the perfect crystal, and any on an element, but not those behind its hull of competing phases."]}}